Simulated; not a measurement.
{"formula": "CdGaAlTeS3", "space_group": "P1", "property": "effective masses", "method": {"name": "r²SCAN+rVV10 without spin–orbit coupling or phonons, as the bare bands' conductivity masses, averaged over each edge's carriers at 300 K", "program": "The DFT code and BoltzTraP2 26.3.1", "known_error": "In our tests against HSE06 with spin–orbit coupling, r²SCAN's mean masses were 8% off for the electrons of 12 semiconductors and 13% off for the holes of nine, which were mostly too light."}, "notes": ["A carrier's mass is the harmonic mean over directions.", "The distance to the next band is the least at one k-point, among the states within 0.1 eV of the edge.", "Spin–orbit coupling on its heavy atoms can change the masses markedly.", "Coordinates of k are in the reciprocal axes of the conventional cell.", "The remaining notes are on the crystal's structure and ground state.", "The gap in r²SCAN+rVV10 is typically 20 to 30% too narrow, by our tests."], "values": {"electron_mass_mₑ": 0.26, "electron_masses_by_direction_mₑ": {"at 12° from [10−1]": 0.23, "at 17° from [1−10]": 0.25, "at 14° from [111]": 0.32}, "electron_density_of_states_mass_mₑ": 0.26, "effective_density_of_conduction_states_at_300_K_per_cm3": 3.3e+18, "conduction_bottom_at": "Γ", "distance_to_the_next_conduction_band_eV": 0.6, "hole_mass_mₑ": 1.2, "hole_masses_by_direction_mₑ": {"at 9° from [11−1]": 0.63, "at 20° from the normal to the ac plane": 1.3, "at 13° from [101]": 4.6}, "hole_density_of_states_mass_mₑ": 3.2, "effective_density_of_valence_states_at_300_K_per_cm3": 1.5e+20, "valence_top_at": "near k = (−0.34, 0.32, 0.16)", "distance_to_the_next_valence_band_eV": 0.21}, "structure": {"cell": {"a": 5.653, "b": 5.834, "c": 6.497, "alpha": 113.59, "beta": 114.11, "gamma": 92.06}, "sites": [["Cd", "1a", 0, 0, 0], ["Ga", "1a", 0.2191, 0.7343, 0.4798], ["Al", "1a", 0.4758, 0.5206, -0.0008], ["Te", "1a", 0.5917, 0.1455, 0.695], ["S", "1a", 0.1258, 0.6125, 0.7376], ["S", "1a", 0.3705, 0.4158, 0.2554], ["S", "1a", 0.8503, 0.8448, 0.2524]], "relaxed_in": "r²SCAN+rVV10", "starting_structure": "a calculated one from the Open Quantum Materials Database"}, "ground_state": {"method": "r²SCAN+rVV10", "program": "dft", "energy_above_hull_meV_per_atom": 51, "magnetic_order": "none"}, "run_times": {"this_property": ["r²SCAN+rVV10 single point with band energies, 5 runs (7 atoms, 4×4×4 k-mesh): from 10 s (bands at 266 k-points) to 18 s (bands at 320 k-points) on 16 vCPUs (Intel Xeon), summing to 63 s.", "r²SCAN+rVV10 single point with band energies (7 atoms, 4×4×4 k-mesh, bands at 1 k-point): 16 s on 4 vCPUs (Intel Xeon).", "BoltzTraP2, band interpolation and Boltzmann transport (7 atoms, 4 bands, 692 irreducible k-points): 19 s on 4 vCPUs (Intel Xeon).", "Together these used 19 vCPU-minutes."]}}